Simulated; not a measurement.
{"material": "amorphous SiO₂/largely crystalline HfO₂ with an oxide layer of 50% Gd and 50% Sm", "family": "dipole layers between amorphous silica and largely crystalline hafnia", "design": {"dopant": "Sm", "codopant": "Gd", "share": 50}, "added_cations_1e14_per_cm2": {"Gd": 3.63, "Sm": 3.63}, "method": "Learned potentials made this structure. NEP89 quenched the two films, and PET-MAD relaxed them, and then, with every mass set to 25 u, melted the middle of the stack at 5000 K, held it at 3200 K for 4.5 ps, cooled it to 1400 K in 9 ps and then to 100 K, and relaxed it. r²SCAN in VASP at 420 eV (PAW, Γ point, dipole correction) then relaxed it for up to 12 steps, towards 0.12 eV/Å. Atoms tagged 0 stayed where the potentials put them, and those tagged 2 moved as one body. A threshold shift is the vacuum step of a blank, which is the same stack with a layer of HfO₂, less this stack's. The learned potential is poor for open 4f shells, so it melted Y in place of Gd, and only the DFT relaxation tells the two apart. There Gd is trivalent, with its 4f electrons held in the core, so their levels are left out of the gap. The learned potential is poor for open 4f shells, so it melted Y in place of Sm, and only the DFT relaxation tells the two apart. There Sm is trivalent, with its 4f electrons held in the core, so their levels are left out of the gap. Our DFT code has no PAW file of Eu, Gd or Yb with 4f in the core, so VASP calculated these cells. The undoped ones are our DFT code's.", "check_against_measurements": "This method missed its check: for six elements, differences between mean shifts were 0.32 V off, where 0.25 was allowed and predicting no change gives 0.44. That supports a large change's direction, and not its size. The other quantities are unchecked. Measured with Gd alone, in other stacks: about −0.35 V from a cap of unknown dose, though +0.11 V without the gate's silicon overlayer (Caraveo-Frescas et al., Applied Physics Letters, 2012). No measured shift was compared for Sm.", "limits": "There is no silicon channel, gate metal or fixed charge, and the layer was put at the interface by hand. The potentials have no explicit long-range electrostatics. PET-MAD's energies favour large dipoles more than r²SCAN's do, so it probably exaggerates differences between layers. The slab's free faces can set its gap. The melt's height is fixed by an assumed volume for each oxide, which the added thickness mostly repeats.", "note": "This is one small glass. Its step scatters from glass to glass by 0.6 to 1.2 V, depending on the layer, so only the mean of many is a prediction. A state's shares are of its weight inside VASP's PAW spheres, and another division would give other shares.", "caution": "Some of these results are doubtful; see the notes after them.", "zero_of_the_shifts": "The blank only adds HfO₂ to HfO₂, which should shift nothing, yet its vacuum step lies 0.26 ± 0.05 V from that of the stack with no layer, for an unknown cause. So the zero of these shifts is unsure by about that much, and those from the blank were mostly more negative than the measured ones.", "threshold_shift_of_all_cells_V": {"mean": -0.564, "standard_error": 0.083, "cells": 127, "mean_from_the_stack_with_no_layer": -0.296}, "r2SCAN": {"vacuum_step_hafnia_less_silica_eV": -1.635, "slab_gap_eV": 4.267, "highest_filled_state_shares": {"Si": 0.0, "O": 0.95, "Hf": 0.03, "Gd": 0.01, "Sm": 0.01}, "lowest_empty_state_shares": {"Si": 0.0, "O": 0.16, "Hf": 0.82, "Gd": 0.0, "Sm": 0.02}, "threshold_shift_V": -0.059, "largest_force_left_eV_per_angstrom": 0.12, "dopants": {"Gd": {"effective_coordination_number": 6.07, "oxygen_bond_angstrom": 2.334, "share_of_its_oxygens_on_Si": 0.42, "share_of_its_oxygens_on_Hf": 0.71}, "Sm": {"effective_coordination_number": 5.41, "oxygen_bond_angstrom": 2.32, "share_of_its_oxygens_on_Si": 0.4, "share_of_its_oxygens_on_Hf": 0.85}}, "Si_O_Si_bridges": 40, "oxygens_on_one_Si": 16, "O_O_bonds": 0}, "structure_from_the_learned_potentials": {"cell_angstrom": [10.5, 10.5, 29.0], "elements": "Si O O O O O Si O O O O O Si Si O Si O O O Si O O O Si O Si Si Si O O Si Si O Si Si Si O O O Si Si O Si O O Si O O O O O Si O Si O O O O Si O Si O Si O O O O O O O O O O O O O O O Hf Hf O O O O O Hf Hf Hf Hf O O O O O O O Hf O Hf Hf O Hf O Hf Hf O O O O O Hf O O O O O O Hf O O O Hf O O Hf Hf O Hf O O Hf O Hf Hf O Hf O O O O O O Hf Hf Gd Sm O O O O O Gd Sm O Gd Sm O Sm O Gd O O O O", "tags": "11011111001111111000010010000111011000100000100000101010101000101110011111122212122121211121221121222221222111211212211212111112221221221112221111111111111111111111", "positions_angstrom": [[10.146, 2.91, 11.342], [4.047, 5.79, 15.854], [5.498, 1.942, 7.65], [5.336, 7.15, 11.221], [9.8, 1.965, 12.618], [3.462, 7.929, 9.71], [2.431, 6.783, 9.262], [1.256, 6.406, 12.779], [8.62, 5.064, 6.551], [3.021, 6.167, 7.857], [0.811, 3.943, 11.873], [6.317, 4.317, 10.8], [4.854, 8.415, 10.331], [7.896, 9.251, 13.56], [3.317, 4.639, 12.466], [6.475, 6.816, 12.296], [7.889, 6.151, 11.769], [2.45, 4.68, 5.648], [6.457, 4.384, 7.879], [3.416, 8.642, 6.112], [3.221, 0.674, 7.29], [8.139, 5.698, 9.181], [1.993, 8.897, 6.908], [6.089, 3.212, 6.828], [9.426, 3.106, 15.289], [8.752, 9.887, 7.173], [2.376, 6.126, 6.342], [6.188, 8.374, 7.662], [5.011, 3.895, 5.825], [3.79, 1.481, 9.781], [1.949, 5.154, 11.894], [3.514, 1.542, 14.054], [9.232, 0.253, 5.873], [7.755, 4.958, 10.586], [1.164, 7.122, 14.259], [0.744, 7.982, 7.434], [3.233, 3.182, 7.643], [9.786, 8.64, 7.345], [1.022, 7.539, 8.959], [7.53, 5.58, 7.666], [8.826, 3.444, 6.452], [0.48, 1.343, 7.491], [0.002, 1.269, 5.931], [3.533, 9.895, 5.081], [2.131, 5.67, 10.367], [3.462, 3.5, 6.044], [7.404, 2.807, 5.98], [4.726, 8.61, 7.045], [8.807, 0.345, 8.492], [3.287, 2.171, 5.137], [0.231, 8.423, 14.417], [3.953, 1.818, 8.192], [2.081, 0.122, 11.55], [2.821, 0.724, 5.684], [8.945, 3.95, 11.042], [9.991, 2.781, 5.524], [4.603, 9.82, 11.085], [9.069, 2.975, 7.994], [3.582, 7.32, 16.091], [6.768, 6.92, 7.244], [9.789, 1.638, 8.551], [0.836, 6.633, 6.504], [3.555, 0.58, 11.173], [7.237, 9.408, 6.999], [4.832, 10.395, 17.695], [10.388, 1.995, 10.021], [5.954, 4.331, 16.405], [3.229, 7.18, 5.43], [1.272, 0.677, 5.17], [6.806, 8.219, 12.968], [7.006, 0.12, 13.83], [6.044, 8.615, 9.244], [8.716, 2.101, 17.894], [9.044, 5.512, 20.254], [0.64, 2.569, 19.194], [10.173, 5.424, 23.87], [2.116, 5.43, 23.909], [7.684, 3.682, 22.101], [4.406, 0.161, 19.631], [0.968, 0.175, 23.49], [4.167, 2.95, 14.599], [10.21, 3.674, 21.912], [2.117, 8.924, 23.909], [2.607, 2.136, 16.804], [4.917, 5.436, 23.851], [9.896, 7.341, 19.745], [3.548, 8.929, 22.374], [9.334, 3.552, 19.529], [8.238, 1.726, 14.148], [8.822, 9.08, 20.14], [4.919, 1.936, 23.852], [7.272, 3.879, 18.922], [10.21, 7.176, 21.913], [4.959, 7.181, 21.892], [7.453, 3.408, 13.434], [4.469, 3.563, 18.417], [8.801, 5.432, 22.397], [3.447, 5.546, 20.242], [8.8, 1.932, 22.396], [0.968, 7.177, 23.491], [7.686, 7.184, 22.101], [6.209, 0.184, 23.484], [4.918, 8.933, 23.848], [2.973, 0.222, 16.776], [0.969, 3.676, 23.491], [2.43, 0.176, 22.091], [4.958, 3.679, 21.896], [1.931, 1.397, 14.167], [1.001, 5.982, 19.217], [3.772, 2.026, 20.311], [6.21, 3.683, 23.484], [9.623, 0.48, 15.194], [9.962, 7.511, 17.615], [7.358, 5.434, 23.914], [2.842, 7.494, 17.541], [2.432, 3.679, 22.094], [10.173, 8.932, 23.868], [3.946, 3.842, 16.44], [1.069, 8.484, 19.942], [2.119, 1.925, 23.909], [3.806, 8.839, 20.244], [6.21, 7.184, 23.481], [7.066, 1.865, 15.825], [4.979, 8.145, 15.983], [2.66, 7.283, 19.561], [8.162, 0.334, 18.955], [7.785, 9.734, 17.373], [3.549, 1.929, 22.377], [7.36, 1.935, 23.919], [7.682, 0.185, 22.102], [5.708, 3.139, 19.86], [7.357, 8.935, 23.915], [3.548, 5.431, 22.376], [9.73, 9.264, 16.343], [2.429, 7.179, 22.089], [8.8, 8.935, 22.395], [9.702, 4.385, 17.651], [2.573, 0.247, 18.804], [4.155, 0.37, 15.028], [4.957, 0.182, 21.895], [10.177, 1.926, 23.865], [10.208, 0.172, 21.91], [0.51, 5.737, 17.182], [7.792, 3.578, 16.71], [0.2, 1.855, 16.719], [0.739, 0.23, 19.922], [5.911, 5.821, 13.438], [1.208, 10.032, 16.36], [9.109, 9.658, 12.645], [8.066, 8.63, 15.094], [4.118, 1.533, 12.467], [2.429, 3.772, 19.37], [9.163, 4.775, 13.847], [8.196, 5.407, 15.603], [0.569, 10.48, 13.16], [6.194, 10.189, 15.914], [6.274, 1.234, 19.551], [6.279, 6.334, 15.495], [10.065, 0.012, 18.132], [5.27, 3.776, 12.606], [2.16, 4.596, 17.274], [0.513, 5.901, 15.15], [8.889, 1.759, 20.362], [2.601, 7.63, 14.841]]}, "structure_after_r2SCAN": {"cell_angstrom": [10.5, 10.5, 29.0], "elements": "Si O O O O O Si O O O O O Si Si O Si O O O Si O O O Si O Si Si Si O O Si Si O Si Si Si O O O Si Si O Si O O Si O O O O O Si O Si O O O O Si O Si O Si O O O O O O O O O O O O O O O Hf Hf O O O O O Hf Hf Hf Hf O O O O O O O Hf O Hf Hf O Hf O Hf Hf O O O O O Hf O O O O O O Hf O O O Hf O O Hf Hf O Hf O O Hf O Hf Hf O Hf O O O O O O Hf Hf Gd Sm O O O O O Gd Sm O Gd Sm O Sm O Gd O O O O", "tags": "11011111001111111000010010000111011000100000100000101010101000101110011111122212122121211121221121222221222111211212211212111112221221221112221111111111111111111111", "positions_angstrom": [[10.353, 2.908, 11.302], [4.413, 5.844, 15.838], [5.498, 1.942, 7.65], [5.488, 7.223, 11.271], [9.996, 1.918, 12.536], [3.522, 7.894, 9.782], [2.467, 6.794, 9.263], [1.402, 6.331, 12.765], [8.62, 5.064, 6.551], [3.021, 6.167, 7.857], [1.074, 3.849, 11.88], [6.592, 4.275, 10.73], [4.924, 8.425, 10.355], [8.241, 9.212, 13.484], [3.559, 4.687, 12.384], [6.663, 6.846, 12.28], [8.064, 6.226, 11.684], [2.45, 4.68, 5.648], [6.457, 4.384, 7.879], [3.416, 8.642, 6.112], [3.221, 0.674, 7.29], [8.259, 5.72, 9.119], [1.993, 8.897, 6.908], [6.089, 3.212, 6.828], [9.773, 3.153, 15.175], [8.752, 9.887, 7.173], [2.376, 6.126, 6.342], [6.188, 8.374, 7.662], [5.011, 3.895, 5.825], [3.869, 1.514, 9.779], [2.15, 5.117, 11.853], [3.72, 1.627, 14.036], [9.232, 0.253, 5.873], [7.987, 4.996, 10.546], [1.476, 7.105, 14.23], [0.744, 7.982, 7.434], [3.233, 3.182, 7.643], [9.786, 8.64, 7.345], [1.064, 7.562, 8.964], [7.53, 5.58, 7.666], [8.826, 3.444, 6.452], [0.48, 1.343, 7.491], [0.002, 1.269, 5.931], [3.533, 9.895, 5.081], [2.178, 5.641, 10.328], [3.462, 3.5, 6.044], [7.404, 2.807, 5.98], [4.726, 8.61, 7.045], [8.807, 0.345, 8.492], [3.287, 2.171, 5.137], [0.556, 8.402, 14.459], [3.953, 1.818, 8.192], [2.228, 0.165, 11.52], [2.821, 0.724, 5.684], [9.255, 4.084, 11.042], [9.991, 2.781, 5.524], [4.717, 9.847, 11.083], [9.069, 2.975, 7.994], [3.864, 7.349, 16.012], [6.768, 6.92, 7.244], [9.789, 1.638, 8.551], [0.836, 6.633, 6.504], [3.699, 0.625, 11.166], [7.237, 9.408, 6.999], [5.269, 10.501, 17.647], [10.468, 1.997, 9.976], [6.348, 4.377, 16.308], [3.229, 7.18, 5.43], [1.272, 0.677, 5.17], [7.037, 8.172, 13.099], [7.455, 0.157, 13.654], [6.075, 8.617, 9.237], [9.11, 2.202, 17.798], [9.5, 5.593, 20.178], [1.036, 2.691, 19.046], [10.664, 5.518, 23.781], [2.607, 5.524, 23.82], [8.175, 3.776, 22.012], [4.86, 0.242, 19.561], [1.459, 0.268, 23.4], [4.457, 3.009, 14.543], [10.702, 3.767, 21.823], [2.608, 9.017, 23.82], [3.091, 2.142, 16.734], [5.409, 5.53, 23.762], [10.347, 7.434, 19.678], [4.04, 9.022, 22.285], [9.745, 3.646, 19.403], [8.548, 1.817, 14.101], [9.329, 9.187, 20.071], [5.41, 2.029, 23.763], [7.69, 3.984, 18.827], [10.701, 7.27, 21.824], [5.45, 7.274, 21.803], [7.752, 3.452, 13.361], [4.908, 3.648, 18.34], [9.292, 5.525, 22.308], [3.918, 5.658, 20.178], [9.292, 2.026, 22.307], [1.46, 7.27, 23.402], [8.177, 7.277, 22.012], [6.7, 0.278, 23.395], [5.409, 9.027, 23.759], [3.403, 0.226, 16.734], [1.461, 3.769, 23.402], [2.921, 0.27, 22.002], [5.449, 3.773, 21.807], [2.127, 1.553, 14.174], [1.457, 6.04, 19.195], [4.239, 2.104, 20.238], [6.702, 3.776, 23.395], [9.942, 0.488, 15.101], [10.388, 7.582, 17.582], [7.849, 5.527, 23.825], [3.058, 7.482, 17.438], [2.924, 3.773, 22.005], [10.664, 9.026, 23.779], [4.353, 3.894, 16.384], [1.525, 8.542, 19.865], [2.611, 2.019, 23.82], [4.276, 8.903, 20.154], [6.702, 7.277, 23.392], [7.425, 1.934, 15.777], [5.18, 8.285, 15.976], [3.09, 7.366, 19.504], [8.585, 0.481, 18.831], [8.186, 9.762, 17.355], [4.041, 2.022, 22.288], [7.852, 2.029, 23.83], [8.173, 0.279, 22.013], [6.146, 3.24, 19.765], [7.849, 9.029, 23.826], [4.04, 5.525, 22.287], [10.104, 9.317, 16.305], [2.921, 7.272, 22.0], [9.291, 9.028, 22.306], [10.103, 4.498, 17.563], [3.049, 0.298, 18.744], [4.414, 0.419, 14.918], [5.448, 0.276, 21.806], [10.669, 2.019, 23.776], [10.7, 0.266, 21.821], [0.974, 5.814, 17.181], [8.192, 3.682, 16.619], [0.674, 1.925, 16.524], [1.136, 0.352, 19.802], [6.132, 5.796, 13.381], [1.619, 10.096, 16.273], [9.466, 9.381, 12.518], [8.415, 8.675, 15.059], [4.271, 1.578, 12.433], [2.863, 3.847, 19.333], [9.575, 4.874, 13.685], [8.588, 5.461, 15.524], [0.805, 10.451, 13.153], [6.579, 10.237, 15.813], [6.717, 1.347, 19.453], [6.666, 6.49, 15.428], [10.447, 0.119, 17.961], [5.533, 3.762, 12.548], [2.557, 4.593, 17.207], [0.911, 5.901, 15.175], [9.366, 1.841, 20.27], [2.956, 7.593, 14.684]]}, "notes_on_the_results": {"known_limit": "Where our DFT code holds a lanthanide's 4f shell in the core, it uses pslibrary's PAW files with an added f projector. That projector was set by agreement with VASP, so a repeat in VASP isn't wholly independent. "}, "run_times": ["melt and quench of 2 cells with the learned potential PET-MAD, 64 runs (164 atoms): 3,923 to 6,856 s each on 4 vCPUs (AMD EPYC).", "r²SCAN relaxation in VASP, 127 runs (164 atoms): 1,276 to 7,498 s each on 16 vCPUs (AMD EPYC, Intel Xeon).", "HSE06 single point in VASP, 4 runs (164 atoms): 1,474 to 2,266 s each on 16 vCPUs (AMD EPYC)."]}